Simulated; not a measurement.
{"formula": "Mg2ZnO3", "space_group": "Cmc2_1", "property": "point defect", "of": {"defect": "N on O's site", "site": ["O", "4a", 0, 0.3329, 0.8865]}, "method": {"name": "r²SCAN supercell at one k-point, searched from several starting structures in PBEsol, corrected for its size, and set against HSE06's band edges", "program": "VASP 6.6.1, with our DFT code for the band edges and the permittivity, our DFT code for the search for higher spins, and pydefect 0.10.1 for the correction", "known_error": "Twenty-four acceptors' levels were 0.26 eV from measured ones on average, and mostly too deep; formation energies were 0.5 eV off for Schottky and Frenkel pairs, nearly all in halides, and a like calculation of neutral oxygen vacancies was 0.8 eV off."}, "notes": ["The remaining notes are on the crystal's structure and ground state.", "The gap in r²SCAN is typically 20 to 30% too narrow, by our tests."], "caution": "Some of these results are doubtful; see the notes after them.", "values": {"host_band_gap_eV": 4.3, "stable_charges": null, "transition_levels": [{"charges": "+3/+1", "above_valence_band_eV": null, "below_conduction_band_eV": null}, {"charges": "+1/0", "above_valence_band_eV": null, "below_conduction_band_eV": null}, {"charges": "0/-1", "above_valence_band_eV": 2.58, "below_conduction_band_eV": 1.71}], "formation_energy_with_fermi_level_at_valence_band_top_eV": {"+3": null, "+2": null, "+1": null, "0": 3.01, "-1": 5.59}, "formation_energy_with_fermi_level_in_mid_gap_eV": 3.01, "growth_for_these_energies": {"favours_the_defect": "most", "chemical_potentials_from_elements_at_0_K_eV": {"N": -1.03, "O": -3.27}, "in_equilibrium_with": ["the phases into which the crystal would decompose, in its place", "N₂ gas at 1000 K and 1 bar", "elemental Zn", "solid ZnO from the Materials Project"]}, "unpaired_electrons": {"+3": null, "+1": null, "0": 1, "-1": 0}, "capture_of_a_carrier": {"charge_before": -1, "captures": "hole", "zero_phonon_line_eV": 2.58, "relaxation_energy_eV": 0.76, "mean_phonon_energy_meV": 61, "huang_rhys_factor": 12.5, "classical_barrier_to_nonradiative_capture_eV": 1.09, "emission_peak_if_radiative_eV": 1.82, "emission_width_at_300_K_eV": 0.56}}, "structure": {"cell": {"a": 9.781, "b": 5.645, "c": 5.131}, "sites": [["Mg", "8b", 0.1663, 0.168, 0], ["Zn", "4a", 0, 0.3324, 0.4979], ["O", "4a", 0, 0.3329, 0.8865], ["O", "8b", 0.1677, 0.1648, 0.3856]], "relaxed_in": "r²SCAN", "starting_structure": "a calculated one from the Alexandria database"}, "ground_state": {"method": "r²SCAN", "program": "our DFT code", "energy_above_hull_meV_per_atom": 72, "magnetic_order": "none"}, "notes_on_the_results": {"notes": ["Charges from +3 to −1 were calculated, in a supercell of 72 atoms whose images lie 9.8 Å apart. There, at one mean-value k-point, away from Γ, VASP relaxed 19 defect structures with PBEsol, and then, with r²SCAN, the best at each charge that the defect held. A relaxation stops, often at its first step in the second functional, once it is predicted to gain under 4 meV more in the first or 8 meV in the second, and that gain is counted. One that runs out of steps may have up to 50 meV left. The size correction (after Kumagai and Oba) uses a static permittivity of 6.1 to 7.3 by axis. Of two sites it is on the one that is lowest at a charge of −1, by 0.31 eV in PBEsol. Its other charges were started only there, and on another site its levels may differ.", "Aligned by the mean electrostatic potential, HSE06's valence-band top lies 0.87 eV below r²SCAN's, and its conduction-band bottom 0.26 eV above r²SCAN's, whose gap is 3.17 eV with the supercell's settings. Unless it is said below, a deep level stays put while those edges move, so its depth changes by that edge's shift.", "At a charge of −1, it has 2 Zn at 1.91 Å and 2 Mg at 1.96 Å, where O had 2 Mg at 1.96 Å and 2 Zn at 1.98 Å. At a charge of 0, with one unpaired electron and 70% of the atoms' spin on one N, it has 2 Zn at 1.94 to 1.97 Å and 2 Mg at 2.05 to 2.08 Å, where O had 2 Mg at 1.96 Å and 2 Zn at 1.98 Å. At a charge of +1, with two unpaired electrons and 59% of the atoms' spin on one N, it has 2 Zn at 1.96 to 2.04 Å and 2 Mg at 2.13 to 2.19 Å, where O had 2 Mg at 1.96 Å and 2 Zn at 1.98 Å. At a charge of +3, with two unpaired electrons and 63% of the atoms' spin on one N, it has 1 O at 1.32 Å, where O had 2 Mg at 1.96 Å and 2 Zn at 1.98 Å (of which 2 Mg are now 3.09 Å away and 2 Zn are now 2.21 Å away), and lies 1.2 Å off the site, and one Zn atom has moved 0.8 Å away from the defect's site.", "These energies put the crystal 72 meV per atom above its competing phases of other formulas, so it is taken as level with them, which narrows the chemical potentials' range or fixes them.", "Where a closed shell's last filled and first empty orbitals lay close in energy and were at least partly localised, our DFT code relaxed it in r²SCAN both without spin and as a triplet. For the charge of +3, where they lay 0.05 eV apart, the triplet was then relaxed in VASP too, and there it lies 1.08 eV lower than the closed shell, and so takes its place. No state with opposed spins and no net moment was sought.", "At a charge of −1 the defect can capture a hole from the valence-band top, which frees 2.58 eV. The atoms then move, by 1.9 amu^½ Å in mass-weighted distance, and give 0.76 eV to phonons, so the emission peaks at 1.82 eV. Of that relaxation, 0.33 eV is the correction for the cell's size, mostly for the ions' polarisation beyond it. The motion and its forces are only those within the cell. By the forces that set off that motion, the phonons' mean energy is 61 meV, and so the Huang–Rhys factor is 12. That makes the band 0.51 eV wide at half its height in the cold, and 0.56 eV at 300 K. The two states' parabolas cross 1.1 eV up, which is the classical barrier to capture without light. Any error in HSE06's gap passes into these energies. Stiff modes rule the phonons' mean energy, so the Huang–Rhys factor is a lower bound. The hole is taken from its band's edge, though by this method it first traps itself in this crystal, by 0.38 eV, which would lower the zero-phonon line by as much. In our tests in GaN, this method's emission peaks were 0.15 to 0.9 eV too low.", "This method gives each carrier all of its band edge's move from r²SCAN to HSE06, or none of it, though a carrier may really take a part. Carriers that several atoms near the defect share are given none, which may leave the calculated state too low at a charge of +3, +1 and 0. So the energy at a charge of +1 turns on that, and isn't settled. That leaves the list of stable charges and the levels (+3/+1) and (+1/0) unsettled.", "N₂ and O₂ are taken as no richer than at 1000 K and 1 bar, and all else is at 0 K. No growth is in equilibrium with so unstable a crystal. Its own atoms' chemical potentials are on average 0.07 eV higher than those that are used, and one element's may be many times that, which would shift the formation energies, but not the levels.", "The size correction reaches 2.7 eV, so the energy at a charge of +3 is less sure. By this method, the last hole at a charge of +3 is bound hardly more deeply, if at all, than one that traps itself in the perfect crystal, which gains 0.38 eV with its self-interaction avoided. So it may belong or pass to the host, and that charge may not be stable. Each charge's spin was chosen at a k-point that splits degenerate levels, and in PBEsol unless another came close there or a triplet was run as above, so a higher one may be the true one. Only the nearest neighbours are listed, so longer bonds may be left out. HSE06 often makes so wide a gap too narrow, by a few tenths of an eV or, in the widest, by over 2 eV, so levels may lie further from one edge or both than is given, and one just inside the true gap may be missed. The edges' error also passes into the formation energies of charged states, and of those with a shallow or localised carrier.", "With two or more holes, this defect may have a lower structure than the search found, since the atoms around it can then bond or move in more ways than were tried. So the values that this is likeliest to change aren't given, and the others are for the structures that were found.", "The remaining notes are on the crystal's structure and ground state.", "Another structure of this formula, one from the Materials Project in space group P-3m1, lies 38 meV per atom below the crystal."]}, "run_times": {"this_property": ["Our DFT code, r²SCAN single point (12 atoms, 72 k-points): 8 s on 4 vCPUs (AMD EPYC).", "Our DFT code, HSE06 single point (12 atoms, 36 k-points): 18 s on 16 vCPUs (AMD EPYC).", "Our DFT code, r²SCAN single point with band energies (12 atoms, 150 k-points, bands at 4 k-points): 12 s on 4 vCPUs (AMD EPYC).", "Our DFT code, r²SCAN DFPT Γ-point phonons, permittivity and Born charges with their ground state (12 atoms, 72 k-points, further k-points of its own for the field's response): 24 s on 16 vCPUs (AMD EPYC).", "pydefect, finite-size charge corrections, 24 runs: 2 to 4 s each on 4 vCPUs (AMD EPYC), summing to 56 s.", "Our DFT code, r²SCAN relaxation of a supercell's atoms, to compare its spins, 2 runs (72 atoms, 1 k-point): 72 s (3 steps) and 3.5 min (spin-polarised, 5 steps) on 4 vCPUs (Intel Xeon).", "Its runs, timed or not, include those on the perfect crystal, and any on an element, but not those behind its hull of competing phases."]}}